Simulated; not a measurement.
{"material": "amorphous SiO₂/largely crystalline HfO₂ with an oxide layer of 50% Lu and 50% P", "family": "dipole layers between amorphous silica and largely crystalline hafnia", "design": {"dopant": "P", "codopant": "Lu", "share": 50}, "added_cations_1e14_per_cm2": {"Lu": 3.63, "P": 3.63}, "method": "Learned potentials made this structure. NEP89 quenched the two films, and PET-MAD relaxed them, and then, with every mass set to 25 u, melted the middle of the stack at 5000 K, held it at 3200 K for 4.5 ps, cooled it to 1400 K in 9 ps and then to 100 K, and relaxed it. r²SCAN at 500 eV (PAW, Γ point, dipole correction) then relaxed it for up to 12 steps, towards 0.12 eV/Å. Atoms tagged 0 stayed where the potentials put them, and those tagged 2 moved as one body. The undoped stacks' and crystalline oxides' values were calculated beforehand in the DFT code, with the same PAW files. A threshold shift is the vacuum step of a blank, which is the same stack with a layer of HfO₂, less this stack's. In trials with P alone, no chain of bonds joined the silica to the hafnia in 3 of 16 cells. The shift of such a cell is that of two separate faces with the oxide between them, and not of a bonded gate stack.", "check_against_measurements": "This method missed its check: for six elements, differences between mean shifts were 0.32 V off, where 0.25 was allowed and predicting no change gives 0.44. That supports a large change's direction, and not its size. The other quantities are unchecked. No measured shift was compared for Lu. No measured shift was compared for P.", "limits": "There is no silicon channel, gate metal or fixed charge, and the layer was put at the interface by hand. The potentials have no explicit long-range electrostatics. PET-MAD's energies favour large dipoles more than r²SCAN's do, so it probably exaggerates differences between layers. The slab's free faces can set its gap. The melt's height is fixed by an assumed volume for each oxide, which the added thickness mostly repeats.", "note": "This is one small glass. Its step scatters from glass to glass by 0.6 to 1.2 V, depending on the layer, so only the mean of many is a prediction. A state's shares are as the DFT code divides it among the atoms, and another division would give other shares.", "zero_of_the_shifts": "The blank only adds HfO₂ to HfO₂, which should shift nothing, yet its vacuum step lies 0.26 ± 0.05 V from that of the stack with no layer, for an unknown cause. So the zero of these shifts is unsure by about that much, and those from the blank were mostly more negative than the measured ones.", "threshold_shift_of_all_cells_V": {"mean": -0.295, "standard_error": 0.094, "cells": 126, "mean_from_the_stack_with_no_layer": -0.034}, "r2SCAN": {"vacuum_step_hafnia_less_silica_eV": -4.174, "slab_gap_eV": 1.996, "highest_filled_state_shares": {"O": 0.85, "Si": 0.04, "Hf": 0.0, "P": 0.0, "Lu": 0.11}, "lowest_empty_state_shares": {"O": 0.4, "Si": 0.0, "Hf": 0.6, "P": 0.0, "Lu": 0.0}, "threshold_shift_V": 2.316, "largest_force_left_eV_per_angstrom": 0.083, "dopants": {"Lu": {"effective_coordination_number": 4.97, "oxygen_bond_angstrom": 2.18, "share_of_its_oxygens_on_Si": 0.67, "share_of_its_oxygens_on_Hf": 0.17}, "P": {"effective_coordination_number": 3.89, "oxygen_bond_angstrom": 1.54, "share_of_its_oxygens_on_Si": 0.13, "share_of_its_oxygens_on_Hf": 0.6}}, "Si_O_Si_bridges": 42, "oxygens_on_one_Si": 12, "O_O_bonds": 0}, "structure_from_the_learned_potentials": {"cell_angstrom": [10.5, 10.5, 30.0], "elements": "O O Si O Si O O O O O Si Si O O O O O O O Si O O Si O O O O O Si O O O O Si O Si O Si O O Si O O O Si O O O Si O Si Si Si Si Si O O O O O O O O O Si Si Si Si O Si O Si Hf O O O Hf Hf O O O O O O Hf Hf O O O O O O O O O O O O O O O Hf Hf O O Hf Hf O O Hf Hf O O O Hf O O Hf Hf Hf O Hf O O O O O Hf O O Hf Hf O Hf O O O O Hf Hf O O Hf Hf O P O P O O O P O O P O Lu O O O O Lu Lu O O O Lu O", "tags": "000100110111100000111011001101010000010101100100101111111100111110000000112212212121222121111221222222112111122221221122112121122211211112121112111111111111111111111111", "positions_angstrom": [[3.497, 2.172, 6.434], [4.709, 10.22, 8.761], [0.591, 2.062, 8.796], [7.41, 2.554, 9.456], [2.102, 1.363, 6.444], [1.678, 7.81, 5.336], [0.777, 2.155, 10.38], [3.615, 0.456, 11.151], [9.574, 1.588, 8.452], [8.692, 0.629, 10.701], [6.014, 3.387, 9.434], [9.842, 5.343, 11.85], [5.434, 3.636, 10.871], [1.025, 2.388, 5.778], [9.637, 4.157, 6.527], [4.038, 8.484, 5.988], [7.383, 0.137, 8.403], [5.687, 0.768, 6.594], [2.264, 7.784, 9.994], [7.199, 4.707, 13.296], [10.145, 5.773, 10.313], [10.448, 8.305, 9.069], [4.726, 10.011, 10.437], [8.363, 4.758, 12.177], [1.365, 6.654, 7.716], [8.922, 6.267, 8.147], [5.551, 9.323, 13.961], [3.902, 5.867, 10.695], [2.509, 8.99, 6.094], [8.481, 7.709, 10.54], [2.26, 10.498, 5.569], [4.615, 8.421, 10.703], [4.19, 7.248, 8.365], [8.236, 1.189, 9.271], [9.948, 6.637, 5.801], [6.011, 10.142, 7.735], [7.526, 5.428, 6.107], [3.802, 7.234, 9.959], [5.747, 3.474, 6.509], [4.466, 4.339, 14.73], [4.978, 2.168, 7.048], [9.803, 6.787, 12.66], [0.367, 4.132, 12.19], [4.911, 2.234, 8.691], [9.001, 5.64, 6.656], [9.763, 9.418, 12.284], [5.216, 6.1, 6.469], [1.629, 1.094, 7.992], [0.754, 2.578, 11.936], [0.963, 3.523, 8.156], [3.389, 5.554, 14.905], [9.488, 7.012, 9.456], [6.632, 9.759, 12.815], [3.167, 0.953, 12.659], [8.934, 8.039, 12.08], [2.615, 5.524, 13.535], [6.007, 5.802, 13.025], [2.284, 2.351, 12.462], [6.573, 4.87, 8.562], [2.074, 9.091, 7.647], [7.793, 0.359, 13.183], [6.08, 10.257, 11.366], [10.185, 1.578, 12.674], [2.407, 10.29, 13.464], [9.137, 0.427, 12.231], [6.244, 4.941, 6.954], [4.938, 7.596, 6.996], [1.471, 7.997, 8.642], [6.199, 8.6, 7.269], [1.042, 6.544, 6.118], [1.518, 5.007, 5.834], [0.704, 3.779, 6.553], [10.021, 9.192, 20.413], [7.573, 8.656, 16.313], [6.409, 6.513, 22.849], [9.909, 3.99, 22.659], [6.301, 3.574, 20.444], [8.158, 5.398, 23.141], [8.154, 9.277, 24.595], [6.49, 2.343, 18.744], [6.409, 3.989, 22.657], [8.163, 10.199, 20.894], [2.908, 6.512, 22.85], [2.836, 4.822, 18.76], [4.658, 5.399, 23.141], [1.157, 0.15, 23.127], [8.162, 6.838, 24.661], [3.112, 0.222, 19.032], [9.908, 1.27, 22.841], [9.59, 7.329, 19.832], [8.659, 9.436, 18.576], [8.029, 2.466, 20.68], [4.577, 5.172, 20.969], [4.656, 9.278, 24.599], [4.658, 6.837, 24.664], [1.286, 2.67, 20.557], [6.405, 9.241, 22.645], [4.656, 4.024, 24.61], [9.908, 6.516, 22.839], [4.656, 1.582, 24.656], [9.908, 9.244, 22.643], [6.409, 7.988, 24.231], [4.845, 6.492, 19.436], [4.639, 10.351, 21.081], [2.908, 9.239, 22.645], [8.183, 6.014, 19.155], [9.798, 3.496, 20.565], [1.373, 5.268, 21.022], [6.98, 3.623, 16.355], [1.157, 5.398, 23.14], [9.908, 7.986, 24.226], [1.159, 4.024, 24.612], [1.158, 1.582, 24.658], [1.221, 8.026, 20.74], [2.908, 7.987, 24.232], [2.907, 1.265, 22.839], [0.697, 7.474, 17.555], [4.764, 1.274, 18.332], [9.908, 2.732, 24.239], [6.408, 2.731, 24.237], [2.509, 4.866, 16.319], [1.318, 1.227, 19.137], [8.157, 4.024, 24.613], [8.147, 4.993, 20.945], [2.906, 3.988, 22.656], [6.307, 5.013, 19.088], [4.228, 3.236, 17.342], [4.656, 0.149, 23.125], [1.153, 6.837, 24.661], [6.408, 1.265, 22.843], [7.938, 1.014, 19.063], [2.91, 3.851, 20.661], [8.158, 1.582, 24.659], [2.988, 9.108, 20.477], [4.415, 2.636, 20.171], [8.428, 5.501, 17.227], [9.866, 1.729, 19.16], [1.156, 9.277, 24.598], [1.049, 6.495, 19.419], [8.158, 0.152, 23.126], [6.683, 7.491, 19.456], [8.144, 0.602, 16.974], [6.249, 9.192, 20.572], [2.908, 2.731, 24.235], [3.022, 7.415, 19.101], [7.288, 5.086, 16.273], [6.138, 10.36, 18.951], [0.795, 8.944, 17.188], [1.987, 9.4, 16.429], [4.664, 7.895, 20.854], [1.859, 2.751, 17.764], [8.476, 9.601, 17.011], [4.688, 0.761, 16.462], [1.135, 0.021, 20.908], [2.867, 3.896, 17.45], [9.975, 9.386, 16.42], [5.464, 2.57, 15.109], [0.683, 9.743, 18.562], [7.778, 5.452, 14.779], [4.362, 1.323, 13.712], [7.489, 8.299, 12.853], [3.704, 9.881, 15.001], [6.12, 7.271, 14.65], [10.07, 4.884, 19.18], [6.707, 3.24, 13.571], [6.131, 6.066, 16.511], [4.242, 4.652, 12.286], [4.027, 7.046, 15.202]]}, "structure_after_r2SCAN": {"cell_angstrom": [10.5, 10.5, 30.0], "elements": "O O Si O Si O O O O O Si Si O O O O O O O Si O O Si O O O O O Si O O O O Si O Si O Si O O Si O O O Si O O O Si O Si Si Si Si Si O O O O O O O O O Si Si Si Si O Si O Si Hf O O O Hf Hf O O O O O O Hf Hf O O O O O O O O O O O O O O O Hf Hf O O Hf Hf O O Hf Hf O O O Hf O O Hf Hf Hf O Hf O O O O O Hf O O Hf Hf O Hf O O O O Hf Hf O O Hf Hf O P O P O O O P O O P O Lu O O O O Lu Lu O O O Lu O", "tags": "000100110111100000111011001101010000010101100100101111111100111110000000112212212121222121111221222222112111122221221122112121122211211112121112111111111111111111111111", "positions_angstrom": [[3.497, 2.172, 6.434], [4.709, 10.22, 8.761], [0.591, 2.062, 8.796], [7.43, 2.558, 9.445], [2.102, 1.363, 6.444], [1.678, 7.81, 5.336], [0.779, 2.138, 10.383], [3.64, 0.47, 11.047], [9.574, 1.588, 8.452], [8.696, 0.624, 10.703], [6.039, 3.382, 9.388], [9.921, 5.361, 11.772], [5.502, 3.616, 10.848], [1.025, 2.388, 5.778], [9.637, 4.157, 6.527], [4.038, 8.484, 5.988], [7.383, 0.137, 8.403], [5.687, 0.768, 6.594], [2.257, 7.813, 10.001], [7.198, 4.657, 13.006], [10.282, 5.794, 10.26], [10.448, 8.305, 9.069], [4.742, 9.973, 10.396], [8.389, 4.863, 11.957], [1.365, 6.654, 7.716], [8.922, 6.267, 8.147], [5.585, 9.146, 13.786], [3.819, 5.827, 10.597], [2.509, 8.99, 6.094], [8.529, 7.653, 10.533], [2.26, 10.498, 5.569], [4.596, 8.395, 10.72], [4.19, 7.248, 8.365], [8.236, 1.189, 9.271], [9.948, 6.637, 5.801], [6.011, 10.142, 7.735], [7.526, 5.428, 6.107], [3.776, 7.237, 9.932], [5.747, 3.474, 6.509], [4.646, 4.108, 14.489], [4.978, 2.168, 7.048], [9.914, 6.772, 12.637], [0.365, 4.114, 12.19], [4.911, 2.234, 8.691], [9.001, 5.64, 6.656], [9.813, 9.406, 12.26], [5.216, 6.1, 6.469], [1.629, 1.094, 7.992], [0.749, 2.567, 11.924], [0.963, 3.523, 8.156], [3.551, 5.28, 14.778], [9.532, 6.997, 9.425], [6.696, 9.65, 12.7], [3.161, 0.953, 12.521], [9.03, 8.005, 12.04], [2.648, 5.384, 13.504], [5.977, 5.715, 12.829], [2.313, 2.374, 12.404], [6.573, 4.87, 8.562], [2.074, 9.091, 7.647], [7.801, 0.277, 13.162], [6.12, 10.203, 11.294], [10.203, 1.559, 12.686], [2.383, 10.301, 13.312], [9.161, 0.406, 12.214], [6.244, 4.941, 6.954], [4.938, 7.596, 6.996], [1.471, 7.997, 8.642], [6.199, 8.6, 7.269], [1.042, 6.544, 6.118], [1.518, 5.007, 5.834], [0.704, 3.779, 6.553], [10.621, 8.653, 20.033], [7.836, 8.279, 15.953], [7.031, 5.968, 22.426], [10.531, 3.445, 22.236], [6.904, 3.044, 20.056], [8.781, 4.853, 22.718], [8.777, 8.732, 24.172], [7.071, 1.834, 18.353], [7.031, 3.444, 22.235], [8.787, 9.709, 20.502], [3.53, 5.968, 22.428], [3.206, 4.277, 18.419], [5.28, 4.854, 22.718], [1.779, -0.395, 22.704], [8.784, 6.293, 24.238], [3.658, -0.348, 18.629], [10.53, 0.725, 22.418], [10.244, 6.811, 19.46], [9.071, 8.892, 18.192], [8.647, 1.973, 20.282], [5.199, 4.655, 20.496], [5.278, 8.733, 24.176], [5.281, 6.292, 24.242], [1.918, 2.132, 20.137], [7.028, 8.696, 22.223], [5.279, 3.479, 24.188], [10.531, 5.97, 22.416], [5.278, 1.037, 24.233], [10.531, 8.699, 22.221], [7.031, 7.443, 23.809], [5.592, 5.969, 18.793], [5.26, 9.822, 20.676], [3.53, 8.694, 22.222], [8.872, 5.502, 18.796], [10.44, 2.994, 20.129], [1.901, 4.718, 20.626], [7.246, 3.446, 16.102], [1.779, 4.853, 22.717], [10.531, 7.441, 23.804], [1.781, 3.479, 24.189], [1.78, 1.037, 24.235], [1.875, 7.512, 20.295], [3.53, 7.442, 23.809], [3.53, 0.72, 22.417], [1.237, 6.968, 17.17], [5.322, 0.782, 18.007], [10.53, 2.186, 23.816], [7.03, 2.186, 23.815], [2.716, 4.385, 16.073], [1.865, 0.671, 18.743], [8.779, 3.479, 24.191], [8.82, 4.477, 20.588], [3.529, 3.444, 22.233], [7.022, 4.461, 18.738], [4.679, 2.889, 16.992], [5.279, -0.396, 22.703], [1.776, 6.292, 24.239], [7.03, 0.72, 22.42], [8.538, 0.529, 18.658], [3.529, 3.355, 20.247], [8.78, 1.037, 24.237], [3.64, 8.538, 20.024], [4.999, 2.1, 19.79], [8.791, 5.326, 16.811], [10.446, 1.269, 18.743], [1.779, 8.732, 24.175], [1.726, 5.972, 18.974], [8.78, -0.393, 22.703], [7.391, 6.943, 19.119], [8.716, 0.121, 16.599], [6.889, 8.672, 20.122], [3.53, 2.186, 23.813], [3.641, 6.834, 18.65], [7.501, 4.91, 16.074], [6.684, 9.861, 18.54], [1.174, 8.431, 16.798], [2.302, 9.031, 16.054], [5.316, 7.39, 20.272], [2.376, 2.148, 17.36], [8.869, 9.091, 16.636], [5.128, 0.444, 16.141], [1.7, -0.505, 20.511], [3.258, 3.393, 17.091], [10.318, 8.708, 16.03], [5.75, 2.372, 14.804], [1.072, 9.245, 18.165], [7.702, 5.414, 14.585], [4.409, 1.237, 13.548], [7.568, 8.217, 12.789], [3.82, 9.854, 14.719], [6.191, 7.13, 14.491], [10.654, 4.344, 18.692], [6.952, 3.141, 13.32], [6.339, 5.815, 16.655], [4.134, 4.541, 12.096], [4.233, 6.693, 15.215]]}, "run_times": ["melt and quench of 2 cells with the learned potential PET-MAD, 64 runs (168 atoms): 2,691 to 5,800 s each on 4 vCPUs (AMD EPYC, Intel Xeon).", "r²SCAN relaxation, 128 runs (168 atoms): 142 to 1,393 s each on 16 vCPUs (AMD EPYC, Intel Xeon).", "HSE06 single point, 4 runs (168 atoms): 432 to 876 s each on 16 vCPUs (AMD EPYC, Intel Xeon)."]}